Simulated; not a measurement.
{"material": "amorphous Zr₁O₁.₂₂N₀.₅₂ on SiGe", "family": "amorphous insulators on silicon, germanium and other cubic channels", "design": {"channel": "SiGe", "host": "Zr", "guest": null, "share": 0.3, "nitrogen": 0.3}, "what": "band alignment of amorphous Zr₁O₁.₂₂N₀.₅₂ and SiGe(001), as the mean of 10 stacks", "method": "A stack is periodic, with two abrupt interfaces on SiGe(001), and has no native oxide, interlayer, hydrogen or fixed charge. The insulator has just enough extra anions to take the electrons of the faces' cut bonds. The channel is an unstrained, ordered cell of eight atoms, and not a random alloy. The insulator was melted and quenched between the faces by the learned potential PET-MAD, with every mass set to 25 u, under restraints that keep the channel whole, its back bonds free of anions, the anions apart and the film unpolarised. Then r²SCAN relaxed it for up to about eight steps at one k-point, with the channel's inner planes held, and lined up the two sides by the potentials at their atoms. The insulator's edges are medians over 6 cells of the glass alone, which PET-MAD quenched and r²SCAN relaxed. They are from PBE0 with 1/ε∞ of exact exchange, in one snapshot of PET-MAD's zero-point and 300 K vibrations. The channel's edges are HSE06's at r²SCAN's lattice, with the valence edge raised as spin–orbit coupling raises r²SCAN's. The code is our DFT code, but for the channel's lattice and spin–orbit shift and the glass's ε∞, which are VASP's. The optical permittivity is from r²SCAN in VASP.", "check_against_measurements": {"summary": "This method failed its check, against internal photoemission from one group on 12 channels and photoemission from seven groups on silicon. Between channels, a change in the insulator's conduction edge over the channel's valence edge was 0.68 eV off (root mean square), where 0.5 was allowed and predicting no change gives 0.70. A change of insulator was 0.69 eV off for electrons, against 0.64, and 0.87 for holes, against 0.92. Without silica, both were about twice as far off as predicting no change. Against internal photoemission, the conduction edges of insulators other than silica lay 0.5 eV too low on silicon, on average, and 0.5 eV too high on germanium. Barriers for holes were 0.7 eV too high on average, and Al₂O₃'s and HfO₂'s on silicon 0.9 to 2.3 eV too high. Nine of the alloy channels weren't compared, SiGe among them. The channel's gap, which the barrier for electrons subtracts, is unchecked, as are the density, the permittivity and the bonds.", "properties": {}}, "caveats": ["The potential feels no long-range field, and it sets where the ions near the interface end up, and so the interface's dipole. Melting eight pairs again in r²SCAN moved their mean barriers by up to 0.7 eV, and the standard errors leave that out.", "A stack has a gap if r²SCAN gives it over 0.3 eV at its one k-point. The others are averaged in, and the mean is unsound if they are the majority.", "By our own rule, a cell is partly crystallised if its cations' strongest Bragg peak is over half a perfect crystal's. Glassy ones have 0.15 to 0.4 of it, and some lie between.", "The hybrid's gaps of these glasses can miss those of real films by about 2 eV either way. Silica's is 9.9 eV against a measured 8.9 (Afanas'ev and Stesmans, 2000)."], "percent_of_stacks_with_a_gap": 100.0, "channel_gap_ev": 0.881, "values": {"electron_barrier_ev": 1.036, "hole_barrier_ev": 2.025, "insulator_gap_ev": 3.942, "density_g_cm3": 5.437, "optical_permittivity": 5.655}, "standard_errors_of_sampling": {"electron_barrier_ev": 0.124, "hole_barrier_ev": 0.123, "insulator_gap_ev": 0.077, "density_g_cm3": 0.084, "optical_permittivity": 0.047}, "standard_deviation_between_stacks_ev": 0.344, "with_the_glass_edges_from": {"r2scan": {"electron_barrier_ev": 0.651, "hole_barrier_ev": 1.516}, "hse06": {"electron_barrier_ev": 0.944, "hole_barrier_ev": 2.044}, "dielectric_dependent_pbe0_at_rest": {"electron_barrier_ev": 1.07, "hole_barrier_ev": 2.09}}, "partly_crystallised_but_counted_with_the_rest": {"stacks": "1 of 10", "cells_of_the_glass": "1 of 6"}, "definitions": "The barrier for holes is the channel's valence edge less the insulator's, and that for electrons is the insulator's conduction edge less the channel's. By our own rule, the glass's valence edge passes over one filled level for every 20 anions, which in oxides usually puts it 0.2 to 0.7 eV under the highest, and with nitrogen can put it further. Its conduction edge passes over up to as many empty levels that are spread over fewer than ten atoms.", "run_times": ["r²SCAN and HSE06 on the channel's crystal in our DFT code (8 atoms): 40 s on 16 vCPUs (AMD EPYC).", "melt, quench and vibrations of the glass with PET-MAD, 6 runs (104 atoms): 971 to 1,063 s each on 4 vCPUs (Intel Xeon).", "r²SCAN relaxation of the glass in our DFT code, 6 runs (104 atoms): 170 to 737 s each on 16 vCPUs (AMD EPYC, Intel Xeon).", "levels of the glass in our DFT code, once with HSE06 and twice with dielectric-dependent PBE0, 6 runs (104 atoms): 196 to 288 s each on 16 vCPUs (AMD EPYC).", "melt and quench of the insulator on the channel with PET-MAD, 10 runs (225 atoms): 432 to 1,159 s each on 16 vCPUs (AMD EPYC, Intel Xeon).", "r²SCAN relaxation of the stack in our DFT code, 10 runs (225 atoms): 175 to 438 s each on 16 vCPUs (AMD EPYC, Intel Xeon)."]}